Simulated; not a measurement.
{"material": "amorphous Dy₀.₆Hf₀.₄O₁.₄₆N₀.₁₆ on GaN", "family": "amorphous insulators on GaN and silicon carbide", "design": {"channel": "GaN", "host": "Dy", "guest": "Hf", "share": 0.4, "nitrogen": 0.1}, "what": "one periodic stack of amorphous Dy₀.₆Hf₀.₄O₁.₄₆N₀.₁₆ and GaN(0001), with two interfaces", "formula": "Dy24Ga120Hf16H18N128O65", "method": "Quenched from the melt with the learned potential PET-MAD, and partly relaxed in r²SCAN (our DFT code) with the channel's inner planes held. The barriers use this stack's line-up, HSE06 edges for the channel, and dielectric-dependent PBE0 edges for the vibrating glass. The channel is two mirrored halves, whose backs are capped with hydrogen and face each other across a gap.", "check_against_measurements": {"summary": "Barriers for holes were compared with 18 photoemission values from three groups, mostly of simple oxides on GaN. A change of insulator within one group's values was 0.63 eV off, against 1.03 eV for predicting no change, but among the metal oxides alone it was hardly better than predicting no change. Barriers for electrons failed the same check (1.6 eV off, no better than no change), and oxynitrides, the interface's own dipole and the other properties are unchecked.", "properties": {"barrier for holes": {"bar": "missed, with an error in a change of 0.63 eV, where 0.5 was allowed and predicting no change gives 1.03", "least_change_taken_as_resolved": "0.65 eV"}}, "failed": {"barrier for electrons": "an error in a change of 1.63 eV, against a bar of 0.50 and 1.60 for predicting no change"}}, "known_limit": "Against 12 measured cases on GaN and SiC, ten of this method's conduction edges were within about 0.8 eV, as often high as low. MgO's was about 3 eV too low, and that of an oxide of Al and Ti 1.5 eV too high. So a change in the barrier for electrons between insulators was no better than predicting none. Where our DFT code holds a lanthanide's 4f shell in the core, it uses pslibrary's PAW files with an added f projector. That projector was set by agreement with VASP, so a repeat in VASP isn't wholly independent.", "caveats": ["The learned potential treated Dy as Y. DFT has Dy with its 4f shell in the core, so the edges leave out any 4f levels.", "By our own rule, a cell is partly crystallised if its cations' strongest Bragg peak is over half a perfect crystal's. Glassy ones have 0.15 to 0.4 of it, and some lie between.", "The hybrid's gaps of these glasses can miss those of real films by about 2 eV either way. Silica's is 9.9 eV against a measured 8.9 (Afanas'ev and Stesmans, 2000), and MgO's barriers on GaN are 2.3 eV for holes and 0.1 for electrons, against a measured 1.2 and 2.8 (Supardan and colleagues, 2019)."], "quench_ps": 13.8, "partly_crystallised": false, "strongest_bragg_peak_of_the_cations": 0.375, "barriers_ev": {"electrons": 1.859, "holes": 0.001}, "r2scan_gap_at_one_k_point_ev": 1.652, "largest_force_left_ev_angstrom": 0.092, "structure_from_learned_potential": {"lattice_angstrom": [[9.567, 5.524, 0.0], [-9.567, 5.524, 0.0], [0.0, 0.0, 45.812]], "sites_fractional": [["Ga", 0.0004, 0.5009, 0.6017], ["Ga", 0.1759, 0.8336, 0.6131], ["Ga", 1.0, 0.0064, 0.6143], ["Ga", 0.171, 0.3492, 0.6119], ["Ga", 0.3612, 0.6794, 0.6138], ["Ga", 0.3326, 0.1649, 0.6145], ["Ga", 0.5069, 0.4947, 0.6185], ["Ga", 0.6427, 0.8207, 0.6119], ["Ga", 0.5095, 0.0173, 0.6118], ["Ga", 0.6843, 0.3442, 0.6143], ["Ga", 0.8334, 0.6786, 0.612], ["Ga", 0.8331, 0.1625, 0.6128], ["N", 0.1779, 0.6654, 0.5996], ["N", 0.3344, 0.0024, 0.5985], ["N", 0.1678, 0.1753, 0.6002], ["N", 0.346, 0.5054, 0.5996], ["N", 0.4998, 0.849, 0.5951], ["N", 0.5069, 0.3312, 0.601], ["N", 0.6601, 0.6623, 0.5987], ["N", 0.8254, 0.9886, 0.5992], ["N", 0.6776, 0.1787, 0.5977], ["N", 0.8389, 0.514, 0.5967], ["N", 0.0087, 0.8406, 0.6001], ["N", 0.9986, 0.3321, 0.5966], ["Ga", 0.1716, 0.6698, 0.5551], ["Ga", 0.3342, 0.001, 0.556], ["Ga", 0.1671, 0.1674, 0.5567], ["Ga", 0.3364, 0.5011, 0.5566], ["Ga", 0.5005, 0.8356, 0.5542], ["Ga", 0.5008, 0.3335, 0.5575], ["Ga", 0.6643, 0.6653, 0.5562], ["Ga", 0.8318, 0.9975, 0.5564], ["Ga", 0.668, 0.1683, 0.5557], ["Ga", 0.8305, 0.5009, 0.5542], ["Ga", 0.0013, 0.8347, 0.5566], ["Ga", 0.9996, 0.3301, 0.5541], ["N", 0.0, 0.5, 0.5418], ["N", 0.1667, 0.8333, 0.5418], ["N", 0.0, 0.0, 0.5418], ["N", 0.1667, 0.3333, 0.5418], ["N", 0.3333, 0.6667, 0.5418], ["N", 0.3333, 0.1667, 0.5418], ["N", 0.5, 0.5, 0.5418], ["N", 0.6667, 0.8333, 0.5418], ["N", 0.5, 0.0, 0.5418], ["N", 0.6667, 0.3333, 0.5418], ["N", 0.8333, 0.6667, 0.5418], ["N", 0.8333, 0.1667, 0.5418], ["Ga", 0.0, 0.5, 0.4991], ["Ga", 0.1667, 0.8333, 0.4991], ["Ga", 0.0, 0.0, 0.4991], ["Ga", 0.1667, 0.3333, 0.4991], ["Ga", 0.3333, 0.6667, 0.4991], ["Ga", 0.3333, 0.1667, 0.4991], ["Ga", 0.5, 0.5, 0.4991], ["Ga", 0.6667, 0.8333, 0.4991], ["Ga", 0.5, 0.0, 0.4991], ["Ga", 0.6667, 0.3333, 0.4991], ["Ga", 0.8333, 0.6667, 0.4991], ["Ga", 0.8333, 0.1667, 0.4991], ["N", 0.1667, 0.6667, 0.4851], ["N", 0.3333, 1.0, 0.4851], ["N", 0.1667, 0.1667, 0.4851], ["N", 0.3333, 0.5, 0.4851], ["N", 0.5, 0.8333, 0.4851], ["N", 0.5, 0.3333, 0.4851], ["N", 0.6667, 0.6667, 0.4851], ["N", 0.8333, 1.0, 0.4851], ["N", 0.6667, 0.1667, 0.4851], ["N", 0.8333, 0.5, 0.4851], ["N", 0.0, 0.8333, 0.4851], ["N", 1.0, 0.3333, 0.4851], ["Ga", 0.1667, 0.6667, 0.4424], ["Ga", 0.3333, 1.0, 0.4424], ["Ga", 0.1667, 0.1667, 0.4424], ["Ga", 0.3333, 0.5, 0.4424], ["Ga", 0.5, 0.8333, 0.4424], ["Ga", 0.5, 0.3333, 0.4424], ["Ga", 0.6667, 0.6667, 0.4424], ["Ga", 0.8333, 1.0, 0.4424], ["Ga", 0.6667, 0.1667, 0.4424], ["Ga", 0.8333, 0.5, 0.4424], ["Ga", 0.0, 0.8333, 0.4424], ["Ga", 1.0, 0.3333, 0.4424], ["N", 0.0, 0.5, 0.4284], ["N", 0.1667, 0.8333, 0.4284], ["N", 0.0, 0.0, 0.4284], ["N", 0.1667, 0.3333, 0.4284], ["N", 0.3333, 0.6667, 0.4284], ["N", 0.3333, 0.1667, 0.4284], ["N", 0.5, 0.5, 0.4284], ["N", 0.6667, 0.8333, 0.4284], ["N", 0.5, 0.0, 0.4284], ["N", 0.6667, 0.3333, 0.4284], ["N", 0.8333, 0.6667, 0.4284], ["N", 0.8333, 0.1667, 0.4284], ["Ga", 0.0, 0.5, 0.3857], ["Ga", 0.1667, 0.8333, 0.3857], ["Ga", 0.0, 0.0, 0.3857], ["Ga", 0.1667, 0.3333, 0.3857], ["Ga", 0.3333, 0.6667, 0.3857], ["Ga", 0.3333, 0.1667, 0.3857], ["Ga", 0.5, 0.5, 0.3857], ["Ga", 0.6667, 0.8333, 0.3857], ["Ga", 0.5, 0.0, 0.3857], ["Ga", 0.6667, 0.3333, 0.3857], ["Ga", 0.8333, 0.6667, 0.3857], ["Ga", 0.8333, 0.1667, 0.3857], ["N", 0.1667, 0.6667, 0.3717], ["N", 0.3333, 1.0, 0.3717], ["N", 0.1667, 0.1667, 0.3717], ["N", 0.3333, 0.5, 0.3717], ["N", 0.5, 0.8333, 0.3717], ["N", 0.5, 0.3333, 0.3717], ["N", 0.6667, 0.6667, 0.3717], ["N", 0.8333, 1.0, 0.3717], ["N", 0.6667, 0.1667, 0.3717], ["N", 0.8333, 0.5, 0.3717], ["N", 0.0, 0.8333, 0.3717], ["N", 1.0, 0.3333, 0.3717], ["H", 0.3333, 1.0, 0.3494], ["H", 0.1667, 0.1667, 0.3494], ["H", 0.3333, 0.5, 0.3494], ["H", 0.5, 0.8333, 0.3494], ["H", 0.6667, 0.6667, 0.3494], ["H", 0.6667, 0.1667, 0.3494], ["H", 0.8333, 0.5, 0.3494], ["H", 0.0, 0.8333, 0.3494], ["H", 1.0, 0.3333, 0.3494], ["Ga", 0.9975, 0.4987, 0.0], ["Ga", 0.1631, 0.8304, 0.997], ["Ga", 0.997, 0.9998, 0.0009], ["Ga", 0.1677, 0.3375, 0.001], ["Ga", 0.3282, 0.6652, 0.9994], ["Ga", 0.3229, 0.164, 0.9993], ["Ga", 0.5009, 0.4995, 0.0002], ["Ga", 0.6639, 0.8282, 0.9998], ["Ga", 0.4975, 0.0005, 0.0075], ["Ga", 0.6648, 0.3323, 0.9993], ["Ga", 0.836, 0.6687, 0.9982], ["Ga", 0.8286, 0.1643, 0.0017], ["N", 0.1639, 0.6656, 0.0139], ["N", 0.3291, 0.9993, 0.0133], ["N", 0.1611, 0.1667, 0.0147], ["N", 0.3366, 0.5037, 0.0144], ["N", 0.4976, 0.8319, 0.0133], ["N", 0.4954, 0.3295, 0.013], ["N", 0.6672, 0.6648, 0.0137], ["N", 0.8285, 0.9968, 0.0142], ["N", 0.6641, 0.1675, 0.0154], ["N", 0.8304, 0.5, 0.0133], ["N", 0.9991, 0.8344, 0.0137], ["N", 0.9968, 0.3311, 0.0141], ["Ga", 0.1663, 0.6669, 0.0563], ["Ga", 0.3302, 0.9996, 0.057], ["Ga", 0.1659, 0.1667, 0.057], ["Ga", 0.3341, 0.5006, 0.0568], ["Ga", 0.4998, 0.8311, 0.0572], ["Ga", 0.4994, 0.3328, 0.0562], ["Ga", 0.6675, 0.6662, 0.0564], ["Ga", 0.8331, 0.9993, 0.0568], ["Ga", 0.6679, 0.1686, 0.058], ["Ga", 0.8332, 0.5007, 0.0562], ["Ga", 0.9998, 0.833, 0.0562], ["Ga", 0.0003, 0.3337, 0.0568], ["N", 0.0, 0.5, 0.0707], ["N", 0.1667, 0.8333, 0.0707], ["N", 0.0, 0.0, 0.0707], ["N", 0.1667, 0.3333, 0.0707], ["N", 0.3333, 0.6667, 0.0707], ["N", 0.3333, 0.1667, 0.0707], ["N", 0.5, 0.5, 0.0707], ["N", 0.6667, 0.8333, 0.0707], ["N", 0.5, 0.0, 0.0707], ["N", 0.6667, 0.3333, 0.0707], ["N", 0.8333, 0.6667, 0.0707], ["N", 0.8333, 0.1667, 0.0707], ["Ga", 0.0, 0.5, 0.1134], ["Ga", 0.1667, 0.8333, 0.1134], ["Ga", 0.0, 0.0, 0.1134], ["Ga", 0.1667, 0.3333, 0.1134], ["Ga", 0.3333, 0.6667, 0.1134], ["Ga", 0.3333, 0.1667, 0.1134], ["Ga", 0.5, 0.5, 0.1134], ["Ga", 0.6667, 0.8333, 0.1134], ["Ga", 0.5, 0.0, 0.1134], ["Ga", 0.6667, 0.3333, 0.1134], ["Ga", 0.8333, 0.6667, 0.1134], ["Ga", 0.8333, 0.1667, 0.1134], ["N", 0.1667, 0.6667, 0.1274], ["N", 0.3333, 1.0, 0.1274], ["N", 0.1667, 0.1667, 0.1274], ["N", 0.3333, 0.5, 0.1274], ["N", 0.5, 0.8333, 0.1274], ["N", 0.5, 0.3333, 0.1274], ["N", 0.6667, 0.6667, 0.1274], ["N", 0.8333, 1.0, 0.1274], ["N", 0.6667, 0.1667, 0.1274], ["N", 0.8333, 0.5, 0.1274], ["N", 0.0, 0.8333, 0.1274], ["N", 1.0, 0.3333, 0.1274], ["Ga", 0.1667, 0.6667, 0.1701], ["Ga", 0.3333, 1.0, 0.1701], ["Ga", 0.1667, 0.1667, 0.1701], ["Ga", 0.3333, 0.5, 0.1701], ["Ga", 0.5, 0.8333, 0.1701], ["Ga", 0.5, 0.3333, 0.1701], ["Ga", 0.6667, 0.6667, 0.1701], ["Ga", 0.8333, 1.0, 0.1701], ["Ga", 0.6667, 0.1667, 0.1701], ["Ga", 0.8333, 0.5, 0.1701], ["Ga", 0.0, 0.8333, 0.1701], ["Ga", 1.0, 0.3333, 0.1701], ["N", 0.0, 0.5, 0.184], ["N", 0.1667, 0.8333, 0.184], ["N", 0.0, 0.0, 0.184], ["N", 0.1667, 0.3333, 0.184], ["N", 0.3333, 0.6667, 0.184], ["N", 0.3333, 0.1667, 0.184], ["N", 0.5, 0.5, 0.184], ["N", 0.6667, 0.8333, 0.184], ["N", 0.5, 0.0, 0.184], ["N", 0.6667, 0.3333, 0.184], ["N", 0.8333, 0.6667, 0.184], ["N", 0.8333, 0.1667, 0.184], ["Ga", 0.0, 0.5, 0.2268], ["Ga", 0.1667, 0.8333, 0.2268], ["Ga", 0.0, 0.0, 0.2268], ["Ga", 0.1667, 0.3333, 0.2268], ["Ga", 0.3333, 0.6667, 0.2268], ["Ga", 0.3333, 0.1667, 0.2268], ["Ga", 0.5, 0.5, 0.2268], ["Ga", 0.6667, 0.8333, 0.2268], ["Ga", 0.5, 0.0, 0.2268], ["Ga", 0.6667, 0.3333, 0.2268], ["Ga", 0.8333, 0.6667, 0.2268], ["Ga", 0.8333, 0.1667, 0.2268], ["N", 0.1667, 0.6667, 0.2407], ["N", 0.3333, 1.0, 0.2407], ["N", 0.1667, 0.1667, 0.2407], ["N", 0.3333, 0.5, 0.2407], ["N", 0.5, 0.8333, 0.2407], ["N", 0.5, 0.3333, 0.2407], ["N", 0.6667, 0.6667, 0.2407], ["N", 0.8333, 1.0, 0.2407], ["N", 0.6667, 0.1667, 0.2407], ["N", 0.8333, 0.5, 0.2407], ["N", 0.0, 0.8333, 0.2407], ["N", 1.0, 0.3333, 0.2407], ["H", 0.3333, 1.0, 0.263], ["H", 0.1667, 0.1667, 0.263], ["H", 0.3333, 0.5, 0.263], ["H", 0.5, 0.8333, 0.263], ["H", 0.6667, 0.6667, 0.263], ["H", 0.6667, 0.1667, 0.263], ["H", 0.8333, 0.5, 0.263], ["H", 0.0, 0.8333, 0.263], ["H", 1.0, 0.3333, 0.263], ["O", 0.0015, 0.0363, 0.8086], ["Dy", 0.4777, 0.2689, 0.933], ["Hf", 0.146, 0.1895, 0.9321], ["O", 0.748, 0.957, 0.8445], ["Hf", 0.6768, 0.634, 0.929], ["O", 0.7888, 0.138, 0.9621], ["O", 0.5151, 0.5078, 0.9588], ["Dy", 0.2791, 0.3425, 0.7486], ["O", 0.615, 0.9534, 0.7012], ["O", 0.9703, 0.3478, 0.6978], ["O", 0.3046, 0.1722, 0.8457], ["O", 0.8152, 0.7015, 0.6518], ["Dy", 0.0074, 0.8382, 0.8087], ["Hf", 0.0286, 0.2215, 0.6761], ["Hf", 0.6537, 0.5569, 0.813], ["N", 0.4685, 0.1325, 0.8951], ["O", 0.1586, 0.453, 0.756], ["Dy", 0.2678, 0.982, 0.7469], ["O", 0.1478, 0.7861, 0.8407], ["N", 0.5028, 0.7466, 0.6485], ["O", 0.3928, 0.9162, 0.7233], ["O", 0.2303, 0.4141, 0.8432], ["Dy", 0.9367, 0.6349, 0.7425], ["Hf", 0.3502, 0.5165, 0.9352], ["O", 0.3809, 0.2202, 0.7294], ["O", 0.9048, 0.0806, 0.7054], ["O", 0.0121, 0.4901, 0.8424], ["Dy", 0.6485, 0.6863, 0.7486], ["N", 0.8497, 0.1493, 0.6524], ["O", 0.7414, 0.9351, 0.756], ["O", 0.9954, 0.0114, 0.6551], ["Dy", 0.0546, 0.3698, 0.8757], ["N", 0.9432, 0.6227, 0.6942], ["O", 0.601, 0.3326, 0.8163], ["O", 0.846, 0.591, 0.8266], ["Hf", 0.4007, 0.2672, 0.6844], ["O", 0.4349, 0.7918, 0.8507], ["O", 0.3196, 0.6542, 0.959], ["O", 0.8252, 0.8268, 0.9117], ["O", 0.2997, 0.2583, 0.7923], ["Dy", 0.8212, 0.3536, 0.815], ["O", 0.5663, 0.4859, 0.7737], ["N", 0.1484, 0.8233, 0.9572], ["O", 0.1515, 0.7445, 0.7593], ["O", 0.5443, 0.5146, 0.8487], ["O", 0.0614, 0.1659, 0.7519], ["Dy", 0.5756, 0.3233, 0.8669], ["Dy", 0.4123, 0.5972, 0.8653], ["O", 0.7789, 0.4001, 0.6514], ["Dy", 0.717, 0.1989, 0.6817], ["O", 0.2913, 0.1613, 0.9598], ["Dy", 0.2529, 0.9929, 0.8765], ["Dy", 0.4053, 0.8689, 0.6765], ["O", 0.7078, 0.7495, 0.8006], ["O", 0.0838, 0.7677, 0.899], ["O", 0.7039, 0.5415, 0.7243], ["Hf", 0.5865, 0.9935, 0.7452], ["Hf", 0.0209, 0.8567, 0.932], ["O", 0.1817, 0.8, 0.6531], ["Dy", 0.9363, 0.2841, 0.7502], ["Dy", 0.7537, 0.9113, 0.6742], ["N", 0.1019, 0.0288, 0.904], ["Dy", 0.3772, 0.5435, 0.6799], ["O", 0.5313, 0.0569, 0.6514], ["Dy", 0.3364, 0.8316, 0.8137], ["Dy", 0.6159, 0.3295, 0.7454], ["O", 0.1975, 0.3596, 0.9615], ["Dy", 0.0567, 0.5407, 0.672], ["Hf", 0.9853, 0.636, 0.8624], ["O", 0.3231, 0.3377, 0.9132], ["O", 0.4918, 0.1125, 0.7696], ["Hf", 0.9434, 0.9718, 0.736], ["O", 0.448, 0.0369, 0.8336], ["O", 0.7104, 0.1924, 0.7314], ["O", 0.2391, 0.5398, 0.9017], ["O", 0.9864, 0.4808, 0.9601], ["O", 0.9605, 0.4922, 0.8988], ["O", 0.8035, 0.8085, 0.7077], ["Dy", 0.1396, 0.6445, 0.9314], ["O", 0.9125, 0.8037, 0.7632], ["O", 0.6546, 0.466, 0.9076], ["Hf", 0.7328, 0.5265, 0.6804], ["O", 0.9867, 0.0103, 0.959], ["O", 0.1003, 0.9534, 0.7169], ["O", 0.7331, 0.2574, 0.8597], ["O", 0.8407, 0.6859, 0.9573], ["Hf", 0.4105, 0.1588, 0.8059], ["Hf", 0.8957, 0.9663, 0.8737], ["N", 0.5133, 0.4586, 0.6605], ["O", 0.3057, 0.1286, 0.6542], ["O", 0.6593, 0.3087, 0.9596], ["O", 0.1596, 0.4074, 0.6502], ["O", 0.4381, 0.5854, 0.7273], ["O", 0.6679, 0.8218, 0.9594], ["O", 0.9872, 0.2247, 0.9191], ["O", 0.7384, 0.0069, 0.9], ["O", 0.4574, 0.826, 0.7735], ["O", 0.518, 0.6409, 0.9088], ["Dy", 0.0264, 0.842, 0.6758], ["O", 0.9403, 0.8337, 0.855], ["Hf", 0.8026, 0.9873, 0.802], ["Hf", 0.1737, 0.2254, 0.8277], ["Dy", 0.2891, 0.6688, 0.7427], ["O", 0.0227, 0.1636, 0.8597], ["O", 0.602, 0.312, 0.6948], ["O", 0.843, 0.4343, 0.7661], ["Hf", 0.8032, 0.9942, 0.9387], ["Dy", 0.6017, 0.0262, 0.8663], ["N", 0.8216, 0.1727, 0.7932], ["Dy", 0.8348, 0.3255, 0.9326], ["O", 0.2475, 0.3158, 0.6955], ["O", 0.2575, 0.6482, 0.6935], ["O", 0.2329, 0.9723, 0.7949]]}, "structure_after_r2scan": {"lattice_angstrom": [[9.567, 5.524, 0.0], [-9.567, 5.524, 0.0], [0.0, 0.0, 45.812]], "sites_fractional": [["Ga", 0.0002, 0.5, 0.6026], ["Ga", 0.1765, 0.8332, 0.6134], ["Ga", 0.0003, 0.0053, 0.6144], ["Ga", 0.1717, 0.3484, 0.612], ["Ga", 0.3609, 0.6784, 0.614], ["Ga", 0.3334, 0.1644, 0.6145], ["Ga", 0.5076, 0.4938, 0.6187], ["Ga", 0.6423, 0.8194, 0.6122], ["Ga", 0.5103, 0.0168, 0.6121], ["Ga", 0.6848, 0.3431, 0.6145], ["Ga", 0.8338, 0.6778, 0.6122], ["Ga", 0.8344, 0.1619, 0.6133], ["N", 0.1774, 0.6647, 0.5997], ["N", 0.3352, 0.0019, 0.5986], ["N", 0.1684, 0.1746, 0.6003], ["N", 0.3464, 0.5048, 0.5996], ["N", 0.5001, 0.8483, 0.5953], ["N", 0.5074, 0.3304, 0.6009], ["N", 0.6609, 0.662, 0.5989], ["N", 0.8256, 0.9876, 0.5993], ["N", 0.6784, 0.178, 0.5979], ["N", 0.839, 0.5133, 0.5969], ["N", 0.0092, 0.8399, 0.6001], ["N", 0.9995, 0.332, 0.5967], ["Ga", 0.1715, 0.6695, 0.5556], ["Ga", 0.3344, 0.001, 0.5563], ["Ga", 0.1671, 0.1674, 0.5569], ["Ga", 0.3365, 0.501, 0.5568], ["Ga", 0.5005, 0.8358, 0.5545], ["Ga", 0.5009, 0.3334, 0.5576], ["Ga", 0.6644, 0.6653, 0.5564], ["Ga", 0.8316, 0.9971, 0.5567], ["Ga", 0.6681, 0.1682, 0.556], ["Ga", 0.8307, 0.5011, 0.5546], ["Ga", 0.0013, 0.8347, 0.5568], ["Ga", 0.9996, 0.3302, 0.5545], ["N", 0.0, 0.5, 0.5418], ["N", 0.1667, 0.8333, 0.5418], ["N", 0.0, 0.0, 0.5418], ["N", 0.1667, 0.3333, 0.5418], ["N", 0.3333, 0.6667, 0.5418], ["N", 0.3333, 0.1667, 0.5418], ["N", 0.5, 0.5, 0.5418], ["N", 0.6667, 0.8333, 0.5418], ["N", 0.5, 0.0, 0.5418], ["N", 0.6667, 0.3333, 0.5418], ["N", 0.8333, 0.6667, 0.5418], ["N", 0.8333, 0.1667, 0.5418], ["Ga", 0.0, 0.5, 0.4991], ["Ga", 0.1667, 0.8333, 0.4991], ["Ga", 0.0, 0.0, 0.4991], ["Ga", 0.1667, 0.3333, 0.4991], ["Ga", 0.3333, 0.6667, 0.4991], ["Ga", 0.3333, 0.1667, 0.4991], ["Ga", 0.5, 0.5, 0.4991], ["Ga", 0.6667, 0.8333, 0.4991], ["Ga", 0.5, 0.0, 0.4991], ["Ga", 0.6667, 0.3333, 0.4991], ["Ga", 0.8333, 0.6667, 0.4991], ["Ga", 0.8333, 0.1667, 0.4991], ["N", 0.1667, 0.6667, 0.4851], ["N", 0.3333, 1.0, 0.4851], ["N", 0.1667, 0.1667, 0.4851], ["N", 0.3333, 0.5, 0.4851], ["N", 0.5, 0.8333, 0.4851], ["N", 0.5, 0.3333, 0.4851], ["N", 0.6667, 0.6667, 0.4851], ["N", 0.8333, 1.0, 0.4851], ["N", 0.6667, 0.1667, 0.4851], ["N", 0.8333, 0.5, 0.4851], ["N", 0.0, 0.8333, 0.4851], ["N", 1.0, 0.3333, 0.4851], ["Ga", 0.1667, 0.6667, 0.4424], ["Ga", 0.3333, 1.0, 0.4424], ["Ga", 0.1667, 0.1667, 0.4424], ["Ga", 0.3333, 0.5, 0.4424], ["Ga", 0.5, 0.8333, 0.4424], ["Ga", 0.5, 0.3333, 0.4424], ["Ga", 0.6667, 0.6667, 0.4424], ["Ga", 0.8333, 1.0, 0.4424], ["Ga", 0.6667, 0.1667, 0.4424], ["Ga", 0.8333, 0.5, 0.4424], ["Ga", 0.0, 0.8333, 0.4424], ["Ga", 1.0, 0.3333, 0.4424], ["N", 0.0, 0.5, 0.4284], ["N", 0.1667, 0.8333, 0.4284], ["N", 0.0, 0.0, 0.4284], ["N", 0.1667, 0.3333, 0.4284], ["N", 0.3333, 0.6667, 0.4284], ["N", 0.3333, 0.1667, 0.4284], ["N", 0.5, 0.5, 0.4284], ["N", 0.6667, 0.8333, 0.4284], ["N", 0.5, 0.0, 0.4284], ["N", 0.6667, 0.3333, 0.4284], ["N", 0.8333, 0.6667, 0.4284], ["N", 0.8333, 0.1667, 0.4284], ["Ga", 0.0, 0.5, 0.3857], ["Ga", 0.1667, 0.8333, 0.3857], ["Ga", 0.0, 0.0, 0.3857], ["Ga", 0.1667, 0.3333, 0.3857], ["Ga", 0.3333, 0.6667, 0.3857], ["Ga", 0.3333, 0.1667, 0.3857], ["Ga", 0.5, 0.5, 0.3857], ["Ga", 0.6667, 0.8333, 0.3857], ["Ga", 0.5, 0.0, 0.3857], ["Ga", 0.6667, 0.3333, 0.3857], ["Ga", 0.8333, 0.6667, 0.3857], ["Ga", 0.8333, 0.1667, 0.3857], ["N", 0.1667, 0.6667, 0.3717], ["N", 0.3333, 1.0, 0.3717], ["N", 0.1667, 0.1667, 0.3717], ["N", 0.3333, 0.5, 0.3717], ["N", 0.5, 0.8333, 0.3717], ["N", 0.5, 0.3333, 0.3717], ["N", 0.6667, 0.6667, 0.3717], ["N", 0.8333, 1.0, 0.3717], ["N", 0.6667, 0.1667, 0.3717], ["N", 0.8333, 0.5, 0.3717], ["N", 0.0, 0.8333, 0.3717], ["N", 1.0, 0.3333, 0.3717], ["H", 0.3333, 1.0, 0.3494], ["H", 0.1667, 0.1667, 0.3494], ["H", 0.3333, 0.5, 0.3494], ["H", 0.5, 0.8333, 0.3494], ["H", 0.6667, 0.6667, 0.3494], ["H", 0.6667, 0.1667, 0.3494], ["H", 0.8333, 0.5, 0.3494], ["H", 0.0, 0.8333, 0.3494], ["H", 1.0, 0.3333, 0.3494], ["Ga", 0.9963, 0.497, 0.9996], ["Ga", 0.1626, 0.8295, 0.9964], ["Ga", 0.9967, 0.9989, 0.0005], ["Ga", 0.1669, 0.3362, 0.0007], ["Ga", 0.3272, 0.6638, 0.9989], ["Ga", 0.3228, 0.1636, 0.9992], ["Ga", 0.5004, 0.4992, 0.9999], ["Ga", 0.6637, 0.8278, 0.9994], ["Ga", 0.4976, 0.0, 0.0067], ["Ga", 0.6639, 0.3312, 0.999], ["Ga", 0.8351, 0.6679, 0.998], ["Ga", 0.8277, 0.1628, 0.0014], ["N", 0.163, 0.6641, 0.0137], ["N", 0.329, 0.9986, 0.0133], ["N", 0.1605, 0.1659, 0.0147], ["N", 0.3359, 0.5027, 0.0142], ["N", 0.497, 0.831, 0.0131], ["N", 0.4953, 0.3295, 0.013], ["N", 0.6669, 0.6645, 0.0137], ["N", 0.8284, 0.996, 0.0142], ["N", 0.6639, 0.1668, 0.0154], ["N", 0.8298, 0.4992, 0.0131], ["N", 0.9986, 0.8336, 0.0136], ["N", 0.9961, 0.33, 0.0139], ["Ga", 0.1661, 0.6666, 0.056], ["Ga", 0.3303, 0.9995, 0.0566], ["Ga", 0.1656, 0.1666, 0.0568], ["Ga", 0.3341, 0.5006, 0.0565], ["Ga", 0.4996, 0.8311, 0.0568], ["Ga", 0.4994, 0.3329, 0.0559], ["Ga", 0.6674, 0.6661, 0.0562], ["Ga", 0.8332, 0.9993, 0.0566], ["Ga", 0.6677, 0.1684, 0.0577], ["Ga", 0.8332, 0.5007, 0.0559], ["Ga", 0.9996, 0.8329, 0.0559], ["Ga", 0.0001, 0.3336, 0.0565], ["N", 0.0, 0.5, 0.0707], ["N", 0.1667, 0.8333, 0.0707], ["N", 0.0, 0.0, 0.0707], ["N", 0.1667, 0.3333, 0.0707], ["N", 0.3333, 0.6667, 0.0707], ["N", 0.3333, 0.1667, 0.0707], ["N", 0.5, 0.5, 0.0707], ["N", 0.6667, 0.8333, 0.0707], ["N", 0.5, 0.0, 0.0707], ["N", 0.6667, 0.3333, 0.0707], ["N", 0.8333, 0.6667, 0.0707], ["N", 0.8333, 0.1667, 0.0707], ["Ga", 0.0, 0.5, 0.1134], ["Ga", 0.1667, 0.8333, 0.1134], ["Ga", 0.0, 0.0, 0.1134], ["Ga", 0.1667, 0.3333, 0.1134], ["Ga", 0.3333, 0.6667, 0.1134], ["Ga", 0.3333, 0.1667, 0.1134], ["Ga", 0.5, 0.5, 0.1134], ["Ga", 0.6667, 0.8333, 0.1134], ["Ga", 0.5, 0.0, 0.1134], ["Ga", 0.6667, 0.3333, 0.1134], ["Ga", 0.8333, 0.6667, 0.1134], ["Ga", 0.8333, 0.1667, 0.1134], ["N", 0.1667, 0.6667, 0.1274], ["N", 0.3333, 1.0, 0.1274], ["N", 0.1667, 0.1667, 0.1274], ["N", 0.3333, 0.5, 0.1274], ["N", 0.5, 0.8333, 0.1274], ["N", 0.5, 0.3333, 0.1274], ["N", 0.6667, 0.6667, 0.1274], ["N", 0.8333, 1.0, 0.1274], ["N", 0.6667, 0.1667, 0.1274], ["N", 0.8333, 0.5, 0.1274], ["N", 0.0, 0.8333, 0.1274], ["N", 1.0, 0.3333, 0.1274], ["Ga", 0.1667, 0.6667, 0.1701], ["Ga", 0.3333, 1.0, 0.1701], ["Ga", 0.1667, 0.1667, 0.1701], ["Ga", 0.3333, 0.5, 0.1701], ["Ga", 0.5, 0.8333, 0.1701], ["Ga", 0.5, 0.3333, 0.1701], ["Ga", 0.6667, 0.6667, 0.1701], ["Ga", 0.8333, 1.0, 0.1701], ["Ga", 0.6667, 0.1667, 0.1701], ["Ga", 0.8333, 0.5, 0.1701], ["Ga", 0.0, 0.8333, 0.1701], ["Ga", 1.0, 0.3333, 0.1701], ["N", 0.0, 0.5, 0.184], ["N", 0.1667, 0.8333, 0.184], ["N", 0.0, 0.0, 0.184], ["N", 0.1667, 0.3333, 0.184], ["N", 0.3333, 0.6667, 0.184], ["N", 0.3333, 0.1667, 0.184], ["N", 0.5, 0.5, 0.184], ["N", 0.6667, 0.8333, 0.184], ["N", 0.5, 0.0, 0.184], ["N", 0.6667, 0.3333, 0.184], ["N", 0.8333, 0.6667, 0.184], ["N", 0.8333, 0.1667, 0.184], ["Ga", 0.0, 0.5, 0.2268], ["Ga", 0.1667, 0.8333, 0.2268], ["Ga", 0.0, 0.0, 0.2268], ["Ga", 0.1667, 0.3333, 0.2268], ["Ga", 0.3333, 0.6667, 0.2268], ["Ga", 0.3333, 0.1667, 0.2268], ["Ga", 0.5, 0.5, 0.2268], ["Ga", 0.6667, 0.8333, 0.2268], ["Ga", 0.5, 0.0, 0.2268], ["Ga", 0.6667, 0.3333, 0.2268], ["Ga", 0.8333, 0.6667, 0.2268], ["Ga", 0.8333, 0.1667, 0.2268], ["N", 0.1667, 0.6667, 0.2407], ["N", 0.3333, 1.0, 0.2407], ["N", 0.1667, 0.1667, 0.2407], ["N", 0.3333, 0.5, 0.2407], ["N", 0.5, 0.8333, 0.2407], ["N", 0.5, 0.3333, 0.2407], ["N", 0.6667, 0.6667, 0.2407], ["N", 0.8333, 1.0, 0.2407], ["N", 0.6667, 0.1667, 0.2407], ["N", 0.8333, 0.5, 0.2407], ["N", 0.0, 0.8333, 0.2407], ["N", 1.0, 0.3333, 0.2407], ["H", 0.3333, 1.0, 0.263], ["H", 0.1667, 0.1667, 0.263], ["H", 0.3333, 0.5, 0.263], ["H", 0.5, 0.8333, 0.263], ["H", 0.6667, 0.6667, 0.263], ["H", 0.6667, 0.1667, 0.263], ["H", 0.8333, 0.5, 0.263], ["H", 0.0, 0.8333, 0.263], ["H", 1.0, 0.3333, 0.263], ["O", 0.9998, 0.031, 0.8086], ["Dy", 0.4756, 0.2652, 0.9326], ["Hf", 0.1441, 0.1854, 0.9319], ["O", 0.746, 0.9529, 0.8444], ["Hf", 0.6742, 0.631, 0.9286], ["O", 0.7865, 0.1344, 0.9621], ["O", 0.5143, 0.5065, 0.9587], ["Dy", 0.2816, 0.3408, 0.7489], ["O", 0.617, 0.9526, 0.7009], ["O", 0.9721, 0.3444, 0.6982], ["O", 0.3014, 0.1676, 0.8458], ["O", 0.8167, 0.6998, 0.6519], ["Dy", 0.0074, 0.834, 0.8085], ["Hf", 0.0316, 0.2198, 0.6765], ["Hf", 0.6504, 0.5519, 0.813], ["N", 0.4653, 0.1269, 0.8956], ["O", 0.1601, 0.4512, 0.7558], ["Dy", 0.2695, 0.98, 0.7472], ["O", 0.1466, 0.7809, 0.8404], ["N", 0.5028, 0.7452, 0.6484], ["O", 0.3936, 0.9134, 0.7234], ["O", 0.228, 0.4095, 0.8437], ["Dy", 0.9382, 0.6318, 0.7429], ["Hf", 0.3482, 0.5129, 0.9349], ["O", 0.3819, 0.2176, 0.7294], ["O", 0.9066, 0.0777, 0.7053], ["O", 0.0082, 0.4844, 0.8423], ["Dy", 0.6499, 0.6825, 0.7488], ["N", 0.8526, 0.1488, 0.6526], ["O", 0.7418, 0.9312, 0.7558], ["O", 0.9964, 0.0089, 0.6551], ["Dy", 0.0517, 0.3651, 0.8755], ["N", 0.9431, 0.619, 0.6942], ["O", 0.5999, 0.3294, 0.8165], ["O", 0.8435, 0.5881, 0.8266], ["Hf", 0.4024, 0.266, 0.6845], ["O", 0.4332, 0.7898, 0.8504], ["O", 0.3172, 0.6505, 0.9588], ["O", 0.8225, 0.8235, 0.9115], ["O", 0.2985, 0.2552, 0.7925], ["Dy", 0.8186, 0.3491, 0.8149], ["O", 0.5641, 0.4807, 0.7735], ["N", 0.149, 0.8217, 0.9567], ["O", 0.1533, 0.7425, 0.7599], ["O", 0.5404, 0.5103, 0.8486], ["O", 0.0635, 0.1636, 0.7517], ["Dy", 0.5729, 0.3178, 0.8669], ["Dy", 0.4095, 0.594, 0.8651], ["O", 0.7797, 0.3974, 0.6514], ["Dy", 0.7181, 0.1965, 0.6821], ["O", 0.2905, 0.1597, 0.96], ["Dy", 0.2505, 0.9883, 0.8761], ["Dy", 0.4074, 0.8669, 0.6768], ["O", 0.7044, 0.7441, 0.8004], ["O", 0.0807, 0.7627, 0.8989], ["O", 0.7066, 0.5403, 0.7245], ["Hf", 0.5876, 0.9907, 0.7451], ["Hf", 0.0185, 0.8516, 0.9316], ["O", 0.183, 0.799, 0.6533], ["Dy", 0.9376, 0.2816, 0.7504], ["Dy", 0.7555, 0.9096, 0.6742], ["N", 0.0993, 0.0246, 0.9039], ["Dy", 0.3781, 0.5418, 0.6803], ["O", 0.5334, 0.0555, 0.6516], ["Dy", 0.3356, 0.8307, 0.8134], ["Dy", 0.6168, 0.3268, 0.7453], ["O", 0.1952, 0.3561, 0.9614], ["Dy", 0.0575, 0.5371, 0.6726], ["Hf", 0.9836, 0.632, 0.8619], ["O", 0.322, 0.3341, 0.9134], ["O", 0.4907, 0.11, 0.7698], ["Hf", 0.944, 0.9688, 0.7362], ["O", 0.4463, 0.0348, 0.8338], ["O", 0.7112, 0.1898, 0.7316], ["O", 0.2364, 0.5345, 0.9015], ["O", 0.9834, 0.4763, 0.9599], ["O", 0.9586, 0.4877, 0.899], ["O", 0.8062, 0.8065, 0.7075], ["Dy", 0.1369, 0.6395, 0.9309], ["O", 0.9117, 0.7993, 0.7633], ["O", 0.6519, 0.4629, 0.9074], ["Hf", 0.7344, 0.5249, 0.6807], ["O", 0.9859, 0.0074, 0.959], ["O", 0.101, 0.9496, 0.7172], ["O", 0.7302, 0.252, 0.8597], ["O", 0.8378, 0.6835, 0.9574], ["Hf", 0.4093, 0.1566, 0.806], ["Hf", 0.893, 0.9612, 0.8734], ["N", 0.5151, 0.4575, 0.6604], ["O", 0.3076, 0.1291, 0.6541], ["O", 0.6568, 0.3046, 0.9596], ["O", 0.1617, 0.4058, 0.6504], ["O", 0.4395, 0.5831, 0.7273], ["O", 0.668, 0.8212, 0.9593], ["O", 0.9841, 0.2202, 0.9193], ["O", 0.7357, 0.0039, 0.9001], ["O", 0.4579, 0.8245, 0.7735], ["O", 0.5155, 0.6371, 0.9086], ["Dy", 0.0268, 0.8396, 0.6762], ["O", 0.9418, 0.8314, 0.855], ["Hf", 0.8012, 0.9829, 0.8019], ["Hf", 0.1714, 0.2211, 0.8278], ["Dy", 0.2907, 0.6669, 0.7429], ["O", 0.0201, 0.159, 0.8597], ["O", 0.6034, 0.3105, 0.695], ["O", 0.8437, 0.4306, 0.7661], ["Hf", 0.8032, 0.9929, 0.9382], ["Dy", 0.5989, 0.0217, 0.8661], ["N", 0.8214, 0.1686, 0.7932], ["Dy", 0.8321, 0.3208, 0.932], ["O", 0.2496, 0.3146, 0.6957], ["O", 0.2579, 0.646, 0.6939], ["O", 0.2324, 0.9692, 0.7952]]}, "definitions": "The barrier for holes is the channel's valence edge less the insulator's, and that for electrons is the insulator's conduction edge less the channel's. By our own rule, the glass's valence edge passes over one filled level for every 20 anions, which in oxides usually puts it 0.2 to 0.7 eV under the highest, and with nitrogen can put it further. Its conduction edge passes over up to as many empty levels that are spread over fewer than ten atoms.", "run_times": ["r²SCAN and HSE06 on the channel's crystal in our DFT code (4 atoms): 11 s on 16 vCPUs (Intel Xeon).", "melt, quench and vibrations of the glass with PET-MAD, 6 runs (97 atoms): 1,806 to 2,161 s each on 4 vCPUs (AMD EPYC).", "r²SCAN relaxation of the glass in our DFT code, 6 runs (97 atoms): 147 to 404 s each on 16 vCPUs (AMD EPYC, Intel Xeon).", "levels of the glass in our DFT code, once with HSE06 and twice with dielectric-dependent PBE0, 6 runs (97 atoms): 408 to 1,083 s each on 16 vCPUs (AMD EPYC, Intel Xeon).", "melt and quench of the insulator on the channel with PET-MAD, 10 runs (281 atoms): 650 to 1,600 s each on 16 vCPUs (AMD EPYC, Intel Xeon).", "r²SCAN relaxation of the stack in our DFT code, 10 runs (371 atoms): 415 to 814 s each on 16 vCPUs (AMD EPYC, Intel Xeon)."]}